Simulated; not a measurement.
{"material": "CaNi2Si2", "structure_type": "space group I4/mmm", "space_group": "I4/mmm (139)", "method": "Plane-wave PAW DFT, on a perfect, fully ordered crystal. r²SCAN, PBEsol and RPBE each relaxed it at 0 K within its space group, and searched its primitive cell for a lower electronic or magnetic state. Each keeps its own lattice. The main method is r²SCAN, whose lattice and moments any further method takes, with no such search. Spin–orbit coupling is left out unless it's named. Each film or square line is a flawless single crystal at 295 K, with the bulk's bands, and with walls that are assumed to scatter every electron diffusely. Grain boundaries, liners, surface states and confinement are left out, so the narrowest widths only show that model's limit. It's solved in the relaxation-time approximation, in which each state takes the transport time of the nearest patch of the Fermi surface in the bulk's full Boltzmann solution for scattering by phonons. A mean is over 192 evenly spread orientations, as for long grains in series.", "lab_check": "This model passed its lab check on elemental metals' films. With diffuse faces the main method differed from 16 measured rises in resistivity of thin single-crystal films, of 6 elemental metals and nearly all from one laboratory, by 39% on average (12 too low), where our limit for passing is 50%, and gave about half of the one magnet's. It differed from 12 less certain values by a factor of 1.5 on average. An earlier study of this model missed a stricter limit on more films. Lines are unchecked. No compound has a firm check.", "conventional_cell_by_method": {"r²SCAN": {"a_A": 3.9611, "c_A": 9.6457}, "PBEsol": {"a_A": 3.939, "c_A": 9.5932}, "RPBE": {"a_A": 4.0336, "c_A": 9.7532}}, "primitive_cell_in_r²SCAN": {"vectors_A": [[-1.9805, 1.9805, 4.8228], [1.9805, -1.9805, 4.8228], [1.9805, 1.9805, -4.8228]], "fractional_sites": [["Ca", 0.0, 0.0, 0.0], ["Ni", 0.75, 0.25, 0.5], ["Ni", 0.25, 0.75, 0.5], ["Si", 0.3691, 0.3691, 0.0], ["Si", 0.6309, 0.6309, 0.0]]}, "largest_difference_from_a_fuller_solution_on_the_Cartesian_axes_at_5_to_20_nm_percent": {"r²SCAN": 0.7, "PBEsol": 0.7, "RPBE": 0.6}, "widths_nm": [2, 3, 4, 5, 7, 10, 15, 20, 30, 50], "mean_resistivity_uohm_cm": {"r²SCAN": {"bulk": 13.0, "film": [34.7, 28.1, 24.6, 22.3, 19.7, 17.7, 16.1, 15.2, 14.4, 13.8], "line": [60.1, 44.6, 36.7, 31.9, 26.4, 22.2, 19.0, 17.4, 15.9, 14.7]}, "PBEsol": {"bulk": 12.4, "film": [33.7, 27.2, 23.8, 21.6, 19.0, 17.0, 15.4, 14.6, 13.8, 13.2], "line": [58.9, 43.5, 35.8, 31.1, 25.6, 21.5, 18.3, 16.8, 15.2, 14.0]}, "RPBE": {"bulk": 13.8, "film": [36.0, 29.2, 25.6, 23.3, 20.6, 18.5, 16.9, 16.1, 15.2, 14.6], "line": [62.0, 46.0, 38.0, 33.1, 27.4, 23.2, 19.9, 18.3, 16.7, 15.5]}}, "least_and_most_of_the_orientations_tried_in_r²SCAN_uohm_cm": {"film": {"5 nm": [19.5, 25.2], "10 nm": [15.9, 19.1], "20 nm": [13.9, 15.9]}, "line": {"5 nm": [26.9, 34.7], "10 nm": [19.6, 23.4], "20 nm": [15.7, 17.9]}}, "by_top_face_in_r²SCAN_uohm_cm": {"(001), with the current along [100]": {"film": {"5 nm": 19.7, "10 nm": 17.0, "20 nm": 15.3}, "line": {"5 nm": 30.0, "10 nm": 21.8, "20 nm": 17.6}}, "(001), with the current at right angles to [100]": {"film": {"5 nm": 19.7, "10 nm": 17.0, "20 nm": 15.3}, "line": {"5 nm": 30.0, "10 nm": 21.8, "20 nm": 17.6}}, "(100), with the current along [010]": {"film": {"5 nm": 23.4, "10 nm": 18.4, "20 nm": 15.8}, "line": {"5 nm": 30.0, "10 nm": 21.8, "20 nm": 17.6}}, "(100), with the current at right angles to [010]": {"film": {"5 nm": 19.9, "10 nm": 16.0, "20 nm": 13.9}, "line": {"5 nm": 26.9, "10 nm": 19.6, "20 nm": 15.7}}, "(110), with the current along [1-11]": {"film": {"5 nm": 19.5, "10 nm": 16.1, "20 nm": 14.1}, "line": {"5 nm": 32.2, "10 nm": 22.0, "20 nm": 16.9}}, "(110), with the current at right angles to [1-11]": {"film": {"5 nm": 20.4, "10 nm": 16.8, "20 nm": 14.9}, "line": {"5 nm": 32.8, "10 nm": 22.6, "20 nm": 17.6}}, "(101), with the current along [010]": {"film": {"5 nm": 23.0, "10 nm": 18.3, "20 nm": 15.8}, "line": {"5 nm": 30.2, "10 nm": 21.9, "20 nm": 17.7}}, "(101), with the current at right angles to [010]": {"film": {"5 nm": 22.5, "10 nm": 17.3, "20 nm": 14.6}, "line": {"5 nm": 32.0, "10 nm": 21.6, "20 nm": 16.6}}, "(111), with the current along [1-10]": {"film": {"5 nm": 21.2, "10 nm": 17.3, "20 nm": 15.4}, "line": {"5 nm": 27.4, "10 nm": 20.7, "20 nm": 17.1}}, "(111), with the current at right angles to [1-10]": {"film": {"5 nm": 22.2, "10 nm": 17.0, "20 nm": 14.4}, "line": {"5 nm": 30.4, "10 nm": 20.9, "20 nm": 16.2}}}, "mean_resistivity_of_a_10_nm_line": {"range_across_methods_as_percent_of_their_mean": 7.4, "over_copper's_in_the_same_functional": {"r²SCAN": 2.74, "PBEsol": 2.68, "RPBE": 2.67}}, "mean_resistivity_of_a_5_nm_line": {"range_across_methods_as_percent_of_their_mean": 6.3, "over_copper's_in_the_same_functional": {"r²SCAN": 2.2, "PBEsol": 2.16, "RPBE": 2.14}}, "run_times": ["r²SCAN relaxation of the crystal, with a search for lower electronic states, in the DFT code (5 atoms): 514 s on 32 vCPUs (AMD EPYC).", "PBEsol relaxation of the crystal, with a search for lower electronic states, in the DFT code (5 atoms): 306 s on 32 vCPUs (AMD EPYC 9755).", "RPBE relaxation of the crystal, with a search for lower electronic states, in the DFT code (5 atoms): 271 s on 32 vCPUs (Intel Xeon).", "r²SCAN phonons and phonon-limited resistivity, in the DFT code (5 atoms): 109 s on one H100.", "PBEsol phonons and phonon-limited resistivity, in the DFT code (5 atoms): 100 s on one H100.", "RPBE phonons and phonon-limited resistivity, in the DFT code (5 atoms): 775 s on 32 vCPUs (AMD EPYC)."]}